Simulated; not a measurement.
{"material": "amorphous SiO₂/largely crystalline HfO₂ with an oxide layer of 50% Ca and 50% U", "family": "dipole layers between amorphous silica and largely crystalline hafnia", "design": {"dopant": "U", "codopant": "Ca", "share": 50}, "added_cations_1e14_per_cm2": {"Ca": 3.63, "U": 3.63}, "method": "Learned potentials made this structure. NEP89 quenched the two films, and PET-MAD relaxed them, and then, with every mass set to 25 u, melted the middle of the stack at 5000 K, held it at 3200 K for 4.5 ps, cooled it to 1400 K in 9 ps and then to 100 K, and relaxed it. r²SCAN at 500 eV (PAW, Γ point, dipole correction) then relaxed it for up to 12 steps, towards 0.12 eV/Å. Atoms tagged 0 stayed where the potentials put them, and those tagged 2 moved as one body. The undoped stacks' and crystalline oxides' values were calculated beforehand in the DFT code, with the same PAW files. A threshold shift is the vacuum step of a blank, which is the same stack with a layer of HfO₂, less this stack's.", "check_against_measurements": "This method missed its check: for six elements, differences between mean shifts were 0.32 V off, where 0.25 was allowed and predicting no change gives 0.44. That supports a large change's direction, and not its size. The other quantities are unchecked. No measured shift was compared for Ca. No measured shift was compared for U.", "limits": "There is no silicon channel, gate metal or fixed charge, and the layer was put at the interface by hand. The potentials have no explicit long-range electrostatics. PET-MAD's energies favour large dipoles more than r²SCAN's do, so it probably exaggerates differences between layers. The slab's free faces can set its gap. The melt's height is fixed by an assumed volume for each oxide, which the added thickness mostly repeats.", "note": "This is one small glass. Its step scatters from glass to glass by 0.6 to 1.2 V, depending on the layer, so only the mean of many is a prediction. A state's shares are as the DFT code divides it among the atoms, and another division would give other shares.", "zero_of_the_shifts": "The blank only adds HfO₂ to HfO₂, which should shift nothing, yet its vacuum step lies 0.26 ± 0.05 V from that of the stack with no layer, for an unknown cause. So the zero of these shifts is unsure by about that much, and those from the blank were mostly more negative than the measured ones.", "threshold_shift_of_all_cells_V": {"mean": -0.321, "standard_error": 0.074, "cells": 124, "mean_from_the_stack_with_no_layer": -0.041}, "r2SCAN": {"vacuum_step_hafnia_less_silica_eV": -1.647, "slab_gap_eV": 1.853, "highest_filled_state_shares": {"Si": 0.0, "O": 0.92, "Hf": 0.03, "U": 0.03, "Ca": 0.01}, "lowest_empty_state_shares": {"Si": 0.0, "O": 0.09, "Hf": 0.0, "U": 0.9, "Ca": 0.0}, "threshold_shift_V": -0.658, "largest_force_left_eV_per_angstrom": 0.079, "dopants": {"Ca": {"effective_coordination_number": 5.66, "oxygen_bond_angstrom": 2.35, "share_of_its_oxygens_on_Si": 0.06, "share_of_its_oxygens_on_Hf": 0.72}, "U": {"effective_coordination_number": 4.3, "oxygen_bond_angstrom": 2.008, "share_of_its_oxygens_on_Si": 0.32, "share_of_its_oxygens_on_Hf": 0.37}}, "Si_O_Si_bridges": 43, "oxygens_on_one_Si": 10, "O_O_bonds": 0}, "structure_from_the_learned_potentials": {"cell_angstrom": [10.5, 10.5, 30.0], "elements": "Si O Si Si Si O O Si O O Si O O O O O Si O Si O O O O Si O Si Si O O O O Si O O O Si Si Si O O O Si Si Si Si O Si O O O O O O Si O O Si O O O O O O O O O Si O O Si O O Hf Hf O O O O Hf O Hf O O O O O O O Hf O O O O Hf Hf O O O Hf Hf O O Hf Hf O O O Hf O O O O O O O Hf Hf O Hf O O O O O O O O Hf O Hf O Hf Hf O O Hf O Hf O Hf O Hf Hf O O O U O U O O O Ca O U U O Ca O O O O Ca O O Ca O O", "tags": "000101000001100001110101011000110100001110110110101011000011010011101011212221211122111211212222122122212211221122212211112211121211211221221111111111111111111111111111", "positions_angstrom": [[4.517, 4.554, 6.392], [3.075, 4.313, 7.086], [4.161, 9.939, 6.41], [8.43, 7.319, 12.565], [8.043, 7.101, 6.475], [4.353, 0.675, 10.416], [4.951, 3.144, 5.736], [3.866, 0.668, 8.89], [1.1, 3.578, 8.753], [8.564, 9.489, 8.841], [5.426, 1.963, 6.753], [7.758, 10.024, 11.342], [7.876, 0.229, 14.05], [9.339, 2.092, 8.481], [1.422, 2.11, 6.645], [8.844, 5.83, 5.879], [1.598, 0.598, 7.226], [8.558, 8.186, 13.914], [4.632, 1.036, 11.983], [9.172, 7.91, 11.198], [9.036, 8.365, 6.537], [4.705, 5.883, 12.35], [6.899, 2.22, 7.319], [9.268, 2.921, 16.131], [2.257, 0.732, 8.704], [5.492, 6.862, 11.307], [8.93, 9.342, 10.439], [7.51, 6.721, 7.973], [4.508, 1.939, 8.107], [8.569, 0.456, 6.584], [0.013, 10.37, 13.073], [0.822, 10.499, 11.698], [5.689, 4.797, 7.499], [9.018, 4.239, 15.116], [2.621, 10.382, 6.19], [6.006, 6.187, 8.272], [9.541, 4.578, 6.594], [8.461, 1.982, 7.1], [4.511, 8.178, 11.175], [5.723, 6.163, 9.862], [10.348, 10.13, 10.477], [9.264, 9.726, 7.374], [4.128, 6.505, 13.756], [9.884, 4.82, 13.884], [1.624, 3.633, 7.2], [2.167, 4.696, 11.566], [7.603, 0.648, 12.516], [5.227, 0.574, 5.938], [6.899, 7.159, 12.029], [0.638, 4.596, 6.335], [1.58, 0.181, 15.808], [5.017, 7.252, 7.551], [2.143, 9.581, 11.608], [3.499, 8.914, 12.242], [9.304, 4.631, 8.228], [4.519, 5.859, 5.402], [5.155, 7.275, 5.924], [0.322, 10.137, 7.418], [9.075, 5.833, 12.935], [9.773, 1.492, 15.5], [6.736, 7.377, 5.54], [6.973, 8.669, 17.136], [4.384, 8.617, 5.503], [4.37, 9.854, 8.049], [5.264, 7.095, 14.716], [9.759, 3.595, 10.656], [10.019, 2.532, 11.825], [8.979, 3.137, 6.078], [3.15, 7.789, 13.37], [10.008, 3.449, 9.113], [0.618, 6.521, 16.701], [10.39, 3.474, 13.069], [3.656, 2.899, 23.078], [1.866, 6.555, 20.407], [8.899, 1.488, 22.593], [3.658, 1.526, 24.553], [1.908, 4.016, 22.776], [3.643, 2.715, 20.877], [0.157, 2.902, 23.074], [0.242, 2.684, 20.954], [5.299, 1.492, 20.43], [9.155, 5.32, 18.65], [5.404, 1.488, 22.592], [3.654, 6.786, 24.524], [4.015, 1.141, 16.53], [0.146, 7.911, 20.868], [8.552, 10.409, 19.326], [1.911, 9.273, 22.764], [5.376, 6.38, 20.471], [10.106, 9.32, 17.113], [7.156, 4.347, 24.597], [6.772, 6.005, 16.794], [3.653, 4.344, 24.598], [0.159, 8.156, 23.044], [5.404, 5.494, 24.162], [8.904, 4.013, 22.782], [7.162, 7.972, 20.916], [3.662, 9.582, 24.582], [8.909, 0.232, 24.17], [0.052, 9.205, 19.124], [5.404, 4.014, 22.786], [0.158, 4.347, 24.591], [7.159, 8.153, 23.049], [3.614, 4.007, 19.11], [0.155, 6.786, 24.516], [5.402, 6.741, 22.57], [3.068, 3.586, 17.023], [8.908, 6.425, 20.42], [5.413, 9.271, 22.767], [1.908, 6.746, 22.566], [1.872, 8.062, 18.947], [3.366, 6.485, 16.622], [7.153, 1.528, 24.554], [0.16, 9.584, 24.582], [0.158, 1.528, 24.544], [9.026, 1.473, 20.488], [3.66, 8.154, 23.046], [7.153, 6.787, 24.525], [1.877, 5.197, 16.215], [5.36, 7.852, 19.07], [9.07, 2.723, 19.032], [5.704, 10.456, 19.135], [8.9, 6.743, 22.567], [7.163, 9.583, 24.588], [0.204, 3.44, 16.923], [3.574, 5.366, 20.712], [3.645, 0.167, 20.658], [1.908, 5.494, 24.155], [0.234, 0.162, 20.53], [7.153, 2.9, 23.079], [1.854, 2.599, 18.944], [7.176, 8.989, 19.124], [8.906, 5.494, 24.157], [8.934, 7.856, 18.961], [7.135, 5.403, 20.491], [5.411, 0.232, 24.171], [1.912, 1.49, 22.591], [0.126, 3.987, 19.142], [8.908, 9.271, 22.765], [1.912, 0.232, 24.168], [3.598, 7.928, 20.884], [1.919, 1.276, 20.446], [3.658, 9.213, 19.247], [0.456, 8.511, 14.781], [4.112, 8.861, 17.165], [8.668, 1.783, 12.082], [9.727, 9.879, 14.928], [4.268, 10.205, 12.852], [2.341, 3.731, 13.044], [5.064, 5.334, 18.679], [7.134, 2.236, 20.927], [7.804, 2.703, 16.764], [1.893, 8.404, 16.517], [5.23, 2.634, 18.785], [5.316, 7.248, 16.855], [2.212, 1.703, 16.738], [3.332, 5.238, 14.392], [7.141, 4.134, 18.489], [2.198, 2.75, 14.632], [0.874, 5.236, 14.347], [1.887, 5.19, 18.754], [2.048, 0.04, 18.62], [8.965, 6.915, 16.848], [0.917, 1.678, 11.6], [0.174, 5.359, 20.702], [6.187, 1.153, 17.051], [3.762, 2.328, 12.376], [6.168, 1.357, 12.323]]}, "structure_after_r2SCAN": {"cell_angstrom": [10.5, 10.5, 30.0], "elements": "Si O Si Si Si O O Si O O Si O O O O O Si O Si O O O O Si O Si Si O O O O Si O O O Si Si Si O O O Si Si Si Si O Si O O O O O O Si O O Si O O O O O O O O O Si O O Si O O Hf Hf O O O O Hf O Hf O O O O O O O Hf O O O O Hf Hf O O O Hf Hf O O Hf Hf O O O Hf O O O O O O O Hf Hf O Hf O O O O O O O O Hf O Hf O Hf Hf O O Hf O Hf O Hf O Hf Hf O O O U O U O O O Ca O U U O Ca O O O O Ca O O Ca O O", "tags": "000101000001100001110101011000110100001110110110101011000011010011101011212221211122111211212222122122212211221122212211112211121211211221221111111111111111111111111111", "positions_angstrom": [[4.517, 4.554, 6.392], [3.075, 4.313, 7.086], [4.161, 9.939, 6.41], [8.391, 7.278, 12.508], [8.043, 7.101, 6.475], [4.342, 0.657, 10.417], [4.951, 3.144, 5.736], [3.866, 0.668, 8.89], [1.1, 3.578, 8.753], [8.564, 9.489, 8.841], [5.426, 1.963, 6.753], [7.737, 9.951, 11.348], [7.947, 0.304, 13.998], [9.339, 2.092, 8.481], [1.422, 2.11, 6.645], [8.844, 5.83, 5.879], [1.598, 0.598, 7.226], [8.513, 8.186, 13.84], [4.609, 1.0, 11.984], [9.154, 7.852, 11.153], [9.036, 8.365, 6.537], [4.689, 5.874, 12.338], [6.899, 2.22, 7.319], [9.03, 2.956, 16.173], [2.257, 0.732, 8.704], [5.457, 6.847, 11.291], [8.917, 9.3, 10.427], [7.51, 6.721, 7.973], [4.508, 1.939, 8.107], [8.569, 0.456, 6.584], [0.073, 10.439, 13.116], [0.822, 10.511, 11.693], [5.689, 4.797, 7.499], [8.766, 4.133, 15.009], [2.621, 10.382, 6.19], [6.006, 6.187, 8.272], [9.541, 4.578, 6.594], [8.461, 1.982, 7.1], [4.483, 8.165, 11.137], [5.712, 6.146, 9.856], [10.32, 10.099, 10.517], [9.264, 9.726, 7.374], [4.0, 6.437, 13.711], [9.729, 4.742, 13.872], [1.624, 3.633, 7.2], [2.123, 4.629, 11.652], [7.596, 0.638, 12.446], [5.227, 0.574, 5.938], [6.858, 7.161, 12.012], [0.638, 4.596, 6.335], [1.406, 0.074, 15.766], [5.017, 7.252, 7.551], [2.138, 9.597, 11.573], [3.472, 8.886, 12.206], [9.304, 4.631, 8.228], [4.519, 5.859, 5.402], [5.155, 7.275, 5.924], [0.322, 10.137, 7.418], [9.003, 5.793, 12.902], [9.874, 1.602, 15.768], [6.736, 7.377, 5.54], [6.63, 8.58, 17.144], [4.384, 8.617, 5.503], [4.37, 9.854, 8.049], [5.053, 7.021, 14.784], [9.767, 3.633, 10.653], [9.988, 2.52, 11.776], [8.979, 3.137, 6.078], [3.067, 7.74, 13.285], [10.008, 3.449, 9.113], [0.23, 6.611, 16.754], [10.295, 3.404, 13.078], [3.293, 2.942, 23.075], [1.51, 6.589, 20.415], [8.536, 1.531, 22.59], [3.295, 1.569, 24.549], [1.546, 4.06, 22.773], [3.276, 2.75, 20.862], [-0.206, 2.945, 23.07], [-0.134, 2.721, 20.958], [4.944, 1.546, 20.426], [8.774, 5.368, 18.702], [5.042, 1.531, 22.589], [3.291, 6.829, 24.52], [3.526, 1.14, 16.881], [-0.202, 7.983, 20.849], [8.264, 10.439, 19.269], [1.548, 9.316, 22.761], [4.992, 6.415, 20.483], [9.789, 9.32, 16.959], [6.794, 4.39, 24.594], [6.465, 5.942, 16.85], [3.29, 4.387, 24.595], [-0.203, 8.2, 23.041], [5.042, 5.538, 24.159], [8.542, 4.057, 22.778], [6.844, 8.034, 20.903], [3.3, 9.626, 24.579], [8.547, 0.275, 24.167], [-0.284, 9.275, 19.153], [5.042, 4.057, 22.783], [-0.204, 4.39, 24.588], [6.796, 8.196, 23.045], [3.24, 4.016, 19.085], [-0.207, 6.829, 24.513], [5.039, 6.784, 22.567], [2.645, 3.577, 17.029], [8.537, 6.495, 20.425], [5.051, 9.314, 22.764], [1.546, 6.789, 22.563], [1.543, 8.08, 18.952], [3.016, 6.478, 16.575], [6.791, 1.572, 24.55], [-0.202, 9.627, 24.579], [-0.204, 1.571, 24.54], [8.66, 1.502, 20.479], [3.298, 8.197, 23.043], [6.791, 6.83, 24.522], [1.442, 5.225, 16.369], [5.023, 7.9, 19.098], [8.726, 2.747, 19.021], [5.43, 10.529, 19.142], [8.538, 6.786, 22.564], [6.8, 9.626, 24.584], [-0.171, 3.697, 17.009], [3.205, 5.383, 20.698], [3.281, 0.22, 20.572], [1.545, 5.538, 24.152], [-0.139, 0.187, 20.594], [6.791, 2.943, 23.076], [1.463, 2.626, 18.956], [6.848, 9.024, 19.098], [8.543, 5.537, 24.154], [8.615, 7.913, 18.937], [6.751, 5.465, 20.478], [5.049, 0.275, 24.168], [1.55, 1.533, 22.588], [-0.246, 4.041, 19.191], [8.546, 9.314, 22.762], [1.549, 0.275, 24.165], [3.252, 7.961, 20.878], [1.536, 1.311, 20.458], [3.303, 9.228, 19.227], [0.405, 8.464, 14.688], [3.781, 8.856, 17.198], [8.64, 1.741, 11.914], [9.66, 9.807, 14.875], [4.255, 10.157, 12.849], [2.244, 3.617, 13.098], [4.654, 5.412, 18.634], [6.78, 2.27, 20.917], [7.545, 2.663, 16.72], [1.634, 8.373, 16.561], [4.908, 2.713, 18.791], [4.971, 7.162, 16.905], [1.712, 1.672, 16.732], [3.206, 5.152, 14.295], [6.815, 4.175, 18.488], [2.085, 2.557, 14.627], [0.68, 5.149, 14.448], [1.514, 5.231, 18.743], [1.533, 0.034, 18.62], [8.578, 6.932, 16.873], [0.901, 1.689, 11.556], [-0.184, 5.425, 20.731], [5.766, 1.259, 17.102], [3.737, 2.273, 12.41], [6.152, 1.318, 12.302]]}, "run_times": ["melt and quench of 2 cells with the learned potential PET-MAD, 64 runs (168 atoms): 3,967 to 7,503 s each on 4 vCPUs (AMD EPYC).", "r²SCAN relaxation, 128 runs (168 atoms): 435 to 2,648 s each on 16 vCPUs (AMD EPYC, Intel Xeon).", "HSE06 single point, 4 runs (168 atoms): 721 to 2,052 s each on 16 vCPUs (AMD EPYC, Intel Xeon)."]}